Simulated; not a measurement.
{"formula": "CrPd3Cu2", "space_group": "Cmmm", "property": "electric field gradients and quadrupole couplings", "method": {"name": "r²SCAN", "program": "our DFT code", "known_error": "In our tests on 74 crystals, none a known magnet or with a U, 83 quadrupole couplings lay typically 10% from the measured ones, but small ones can be far off, and in four salts with nearly degenerate d orbitals Fe's Mössbauer splittings were mostly 1.6 to 3 times too large."}, "notes": ["The gradients are for atoms at rest. Vzz is the tensor's principal value of largest size. A coupling is the size of eQVzz/h, for the isotope's tabulated quadrupole moment Q (Stone, IAEA, INDC(NDS)-0833, 2021). A site's number counts its element's sites in the structure's order.", "The gradients are those of the magnetic state, whose order, uneven filling of the orbitals or slight distortion can give a site a gradient or an asymmetry that the structure's symmetry forbids. Where it makes a site's atoms differ, the largest is given. An NQR line leaves out the hyperfine field of that order, which would split it.", "The remaining notes are on the crystal's structure and ground state.", "r²SCAN puts the magnetic metals Cr, Fe and Co too low in energy beside many of their compounds, so one that has been made can seem unstable, most of all where that element is among its competing phases.", "r²SCAN can give a metal moments that are too large, or that the real one lacks, and can choose the wrong order."], "caution": "Some of these results are doubtful; see the notes after them.", "values": {"sites": {"Cr": {"Vzz_1e21_V_per_m2": 0.88, "asymmetry": 0.21, "isotope": "53Cr", "quadrupole_coupling_size_MHz": 3.19, "highest_NQR_line_MHz": 1.61}, "Pd1": {"Vzz_1e21_V_per_m2": -5.04, "asymmetry": 0.61, "isotope": "105Pd", "quadrupole_coupling_size_MHz": 80.4, "highest_NQR_line_MHz": 22.7}, "Pd2": {"Vzz_1e21_V_per_m2": 4.33, "asymmetry": 0.89, "isotope": "105Pd", "quadrupole_coupling_size_MHz": 69.2, "highest_NQR_line_MHz": 18.6}, "Cu1": {"Vzz_1e21_V_per_m2": -1.46, "asymmetry": 0.02, "Vzz_axis": "along c", "isotope": "63Cu", "quadrupole_coupling_size_MHz": 7.75, "highest_NQR_line_MHz": 3.87}, "Cu2": {"Vzz_1e21_V_per_m2": -1.14, "asymmetry": 0.69, "Vzz_axis": "along c", "isotope": "63Cu", "quadrupole_coupling_size_MHz": 6.08, "highest_NQR_line_MHz": 3.27}, "Cu3": {"Vzz_1e21_V_per_m2": 0.46, "asymmetry": 0.85, "Vzz_axis": "along a", "isotope": "63Cu", "quadrupole_coupling_size_MHz": 2.47, "highest_NQR_line_MHz": 1.38}}}, "structure": {"cell": {"a": 3.952, "b": 11.87, "c": 7.002}, "sites": [["Cr", "4i", 0, 0.1633, 0], ["Pd", "4k", 0, 0, 0.2563], ["Pd", "8n", 0, 0.3345, 0.2535], ["Cu", "2b", 0.5, 0, 0], ["Cu", "2c", 0.5, 0, 0.5], ["Cu", "4j", 0, 0.1691, 0.5]], "relaxed_in": "r²SCAN", "starting_structure": "a calculated one from the Alexandria database"}, "ground_state": {"method": "r²SCAN", "program": "our DFT code", "energy_above_hull_meV_per_atom": 1, "magnetic_order": "antiferromagnetic"}, "notes_on_the_results": {"notes": ["By Löwdin's projections, Cu1's d orbitals hold 9.76 electrons, and dxy + dx²−y² − (dxz + dyz)/2 − dz² is 0.00, with z along the axis of Vzz; Cu2's d orbitals hold 9.78 electrons, and dxy + dx²−y² − (dxz + dyz)/2 − dz² is 0.00, with z along the axis of Vzz; Cu3's d orbitals hold 9.78 electrons, and dxy + dx²−y² − (dxz + dyz)/2 − dz² is 0.00, with z along the axis of Vzz. These counts move charge from anions to cations, so they compare only between sites with like neighbours, and to about 0.03 electron. A positive imbalance makes Vzz more positive, but uneven p orbitals, which aren't counted, often outweigh it.", "The gradient at Pd1 and Pd2 is what is left of large parts that cancel. In our repeats of gradients over 0.3 × 10²¹ V/m² that passed our other checks, our DFT code's and VASP's sizes differed by over a quarter at 3 of 36 sites of Pd and 12 of 55 of Pt.", "At Cr, Pd1 and Pd2, a coarser mesh of k-points may change the gradient by up to a quarter, or by 0.04 × 10²¹ V/m² where it is small.", "Where the asymmetry is near 1, Vzz's sign and axis say little."]}, "run_times": {"this_property": ["Our DFT code, r²SCAN single point with electric field gradients, 2 runs (24 atoms, spin-polarised): 61 s (324 k-points) and 97 s (576 k-points) on 16 vCPUs (AMD EPYC).", "Our DFT code, r²SCAN single point (24 atoms, 324 k-points, spin-polarised): 84 s on 16 vCPUs (AMD EPYC).", "Together these used 65 vCPU-minutes."]}}